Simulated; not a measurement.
{"formula": "TaNi2B2", "space_group": "I4/mmm", "property": "plasma frequency and Fermi velocity", "method": {"name": "r²SCAN", "program": "The DFT code and BoltzTraP2 26.3.1", "known_error": "In our tests on 28 metals, its plasma frequencies missed the measured ones by 13% in the median and were mostly too high, most of all in the magnets Fe and FeSn, at 1.7 and 2.6 times the measured."}, "notes": ["BoltzTraP2 interpolated the bands from 2445 irreducible k-points. The sums over the Fermi surface are at 300 K, without spin–orbit coupling. The plasma frequency is Drude's, unscreened. All electrons are taken to have one mean free path λ, which isn't calculated. Correlations that make electrons heavier are left out.", "These are the figures of the magnetic order that is given, and can change much with that order."], "caution": "The crystal's structure or ground state is in some doubt; see the notes after the results.", "structure": {"cell": {"a": 3.317, "c": 8.708}, "sites": [["Ta", "2a", 0, 0, 0], ["Ni", "4d", 0, 0.5, 0.25], ["B", "4e", 0, 0, 0.3993]], "relaxed_in": "r²SCAN", "starting_structure": "a calculated one from the Alexandria database"}, "values": {"plasma_frequency_eV": 5.15, "rms_fermi_velocity_1e5_m_per_s": 4.86, "resistivity_times_mean_free_path_1e-16_ohm_m2": 10.3, "lowest_plasma_frequency_eV": 4.18, "highest_plasma_frequency_eV": 6.67, "resistivity_times_mean_free_path_along_best_axis_1e-16_ohm_m2": 6.48, "resistivity_times_mean_free_path_along_worst_axis_1e-16_ohm_m2": 14.6}, "ground_state": {"method": "r²SCAN", "program": "dft", "energy_above_hull_meV_per_atom": 20, "magnetic_order": "antiferromagnetic", "kind_of_order_is_decided_in_this_method": false}, "notes_on_the_results": {"notes": ["The plasma frequency is 4.18 eV in the ab plane and 6.67 along c, with a root mean square of 5.15. On their own k-mesh, these sums have 0.41 states per eV and atom at the Fermi level.", "The resistivity times λ is 14.6 × 10⁻¹⁶ Ω m² in the ab plane and 6.48 along c, with a harmonic mean of 10.3.", "The remaining notes are on the crystal's structure and ground state.", "The magnetic order is undecided, since the lowest states are too close to rank with confidence. DFT often gives a metal weak moments that the real one lacks, so this one's may not be real."]}, "run_times": {"this_property": ["r²SCAN single point with band energies, 11 runs (10 atoms, 972 k-points, spin-polarised): from 12 s (bands at 137 k-points) to 29 s (bands at 612 k-points) on 16 vCPUs (AMD EPYC), summing to 3.9 min.", "BoltzTraP2, band interpolation and Boltzmann transport, 4 runs (10 atoms, 16 bands): from 9 s (360 irreducible k-points) to 62 s (2,445 irreducible k-points) on 4 vCPUs (AMD EPYC), summing to 1.8 min.", "Together these used 69 vCPU-minutes."]}}